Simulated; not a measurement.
{"material": "amorphous SiO₂/largely crystalline HfO₂ with an oxide layer of 50% La and 50% Mg", "family": "dipole layers between amorphous silica and largely crystalline hafnia", "design": {"dopant": "La", "codopant": "Mg", "share": 50}, "added_cations_1e14_per_cm2": {"La": 3.63, "Mg": 3.63}, "method": "Learned potentials made this structure. NEP89 quenched the two films, and PET-MAD relaxed them, and then, with every mass set to 25 u, melted the middle of the stack at 5000 K, held it at 3200 K for 4.5 ps, cooled it to 1400 K in 9 ps and then to 100 K, and relaxed it. r²SCAN at 500 eV (PAW, Γ point, dipole correction) then relaxed it for up to 12 steps, towards 0.12 eV/Å. Atoms tagged 0 stayed where the potentials put them, and those tagged 2 moved as one body. The undoped stacks' and crystalline oxides' values were calculated beforehand in the DFT code, with the same PAW files. A threshold shift is the vacuum step of a blank, which is the same stack with a layer of HfO₂, less this stack's.", "check_against_measurements": "This method missed its check: for six elements, differences between mean shifts were 0.32 V off, where 0.25 was allowed and predicting no change gives 0.44. That supports a large change's direction, and not its size. The other quantities are unchecked.", "limits": "There is no silicon channel, gate metal or fixed charge, and the layer was put at the interface by hand. The potentials have no explicit long-range electrostatics. PET-MAD's energies favour large dipoles more than r²SCAN's do, so it probably exaggerates differences between layers. The slab's free faces can set its gap. The melt's height is fixed by an assumed volume for each oxide, which the added thickness mostly repeats.", "note": "This is one small glass. Its step scatters from glass to glass by 0.6 to 1.2 V, depending on the layer, so only the mean of many is a prediction. A state's shares are as the DFT code divides it among the atoms, and another division would give other shares.", "zero_of_the_shifts": "The blank only adds HfO₂ to HfO₂, which should shift nothing, yet its vacuum step lies 0.26 ± 0.05 V from that of the stack with no layer, for an unknown cause. So the zero of these shifts is unsure by about that much, and those from the blank were mostly more negative than the measured ones.", "threshold_shift_of_all_cells_V": {"mean": -0.512, "standard_error": 0.077, "cells": 128, "mean_from_the_stack_with_no_layer": -0.247}, "r2SCAN": {"vacuum_step_hafnia_less_silica_eV": -3.124, "slab_gap_eV": 2.709, "highest_filled_state_shares": {"O": 0.95, "Si": 0.03, "Hf": 0.0, "Mg": 0.02, "La": 0.01}, "lowest_empty_state_shares": {"O": 0.39, "Si": 0.0, "Hf": 0.61, "Mg": 0.0, "La": 0.0}, "threshold_shift_V": 1.229, "largest_force_left_eV_per_angstrom": 0.108, "dopants": {"La": {"effective_coordination_number": 4.74, "oxygen_bond_angstrom": 2.374, "share_of_its_oxygens_on_Si": 0.71, "share_of_its_oxygens_on_Hf": 0.35}, "Mg": {"effective_coordination_number": 4.24, "oxygen_bond_angstrom": 1.986, "share_of_its_oxygens_on_Si": 0.69, "share_of_its_oxygens_on_Hf": 0.5}}, "Si_O_Si_bridges": 38, "oxygens_on_one_Si": 21, "O_O_bonds": 0}, "structure_from_the_learned_potentials": {"cell_angstrom": [10.5, 10.5, 29.0], "elements": "O O O O Si Si O Si Si Si Si O O Si O O O O Si O O O Si O O O Si Si O Si Si Si Si O O O O Si O O O Si O Si O O O O Si O O O O O O Si Si O Si O O O O O Si O O O O Si O O Hf O O O O O O O O O O O O O O Hf O Hf O Hf O O Hf O O O O O Hf Hf O Hf O O O O O Hf O Hf Hf Hf O Hf O Hf O Hf O O O O O O Hf Hf Hf O Hf O O O Hf Hf Hf O O O O Hf Hf O O O Mg La La Mg O O O Mg O O Mg O La La O O", "tags": "111001101011111101001001001001000101011101111011100000110100111010100101112111121122211222112212121121212222222112221212121211122212112121121112111111111111111111", "positions_angstrom": [[2.009, 4.542, 11.394], [0.5, 6.255, 12.956], [1.964, 8.14, 12.274], [1.158, 9.436, 7.378], [10.282, 9.322, 8.184], [10.356, 5.936, 14.378], [6.662, 2.771, 15.95], [3.871, 9.848, 6.692], [10.272, 1.322, 13.297], [7.702, 5.45, 6.644], [4.102, 0.118, 9.559], [4.561, 6.748, 11.183], [0.868, 6.619, 10.363], [10.126, 8.336, 16.472], [7.746, 9.388, 11.425], [0.707, 4.745, 15.057], [6.388, 6.367, 6.444], [10.264, 10.403, 12.463], [8.786, 3.986, 9.037], [4.925, 8.612, 6.522], [10.286, 4.41, 9.55], [4.45, 1.598, 9.014], [5.206, 7.167, 7.205], [0.828, 9.425, 16.289], [5.641, 7.363, 8.77], [8.546, 9.056, 5.604], [5.57, 3.415, 14.82], [4.771, 2.083, 7.5], [7.656, 3.997, 5.909], [1.234, 5.035, 10.062], [1.164, 9.407, 5.766], [3.706, 4.853, 8.1], [9.131, 0.048, 6.007], [4.867, 4.933, 9.271], [3.899, 6.18, 7.165], [8.041, 3.336, 10.338], [9.299, 10.493, 7.637], [7.299, 5.656, 14.325], [9.01, 0.812, 10.457], [4.761, 1.994, 14.493], [9.624, 7.906, 7.724], [9.435, 9.824, 11.108], [4.298, 4.418, 14.954], [8.3, 2.026, 11.237], [5.549, 10.086, 10.131], [0.422, 7.996, 5.358], [3.08, 0.16, 10.794], [7.015, 6.093, 10.638], [5.581, 6.255, 9.986], [3.931, 3.467, 7.269], [6.352, 2.299, 7.368], [4.395, 0.877, 6.457], [0.125, 0.099, 5.301], [2.744, 9.601, 5.507], [10.082, 7.281, 15.247], [6.364, 10.328, 11.507], [9.46, 7.758, 6.088], [9.695, 8.131, 11.75], [7.792, 2.586, 6.715], [8.871, 6.288, 5.868], [7.103, 7.012, 13.492], [9.322, 2.393, 12.484], [9.605, 1.32, 14.785], [8.246, 1.367, 5.725], [3.893, 7.572, 16.156], [8.867, 2.793, 7.926], [1.384, 1.612, 13.469], [2.251, 5.004, 8.799], [7.91, 5.144, 8.249], [0.63, 7.386, 11.749], [3.472, 9.816, 8.28], [10.37, 9.396, 9.793], [1.679, 2.468, 18.454], [0.252, 2.575, 19.865], [1.378, 9.497, 23.697], [8.846, 9.322, 16.717], [3.246, 0.949, 17.975], [2.884, 4.109, 18.068], [5.478, 6.05, 19.563], [6.62, 5.999, 23.699], [3.12, 9.681, 20.0], [1.03, 2.1, 16.552], [1.692, 7.747, 21.88], [9.435, 9.502, 23.647], [9.432, 6.006, 23.654], [7.747, 7.56, 18.227], [8.201, 4.308, 17.993], [5.473, 0.749, 23.268], [4.222, 4.256, 21.686], [8.065, 6.002, 22.177], [5.563, 9.294, 19.261], [4.296, 7.709, 19.582], [4.222, 0.749, 21.682], [6.948, 4.251, 21.884], [6.717, 5.833, 17.906], [6.947, 0.75, 21.883], [3.003, 5.846, 19.977], [4.178, 6.009, 23.645], [8.221, 5.909, 20.052], [8.893, 5.209, 14.217], [5.476, 4.251, 23.271], [4.543, 0.662, 19.536], [6.946, 7.751, 21.886], [4.336, 4.179, 19.549], [1.696, 0.749, 21.879], [9.475, 0.751, 21.693], [9.434, 2.5, 23.648], [6.621, 9.501, 23.699], [1.693, 4.253, 21.874], [2.81, 9.498, 22.163], [4.179, 9.502, 23.636], [9.509, 0.911, 19.578], [2.208, 9.669, 17.87], [0.23, 0.749, 23.274], [9.474, 4.253, 21.694], [5.472, 7.75, 23.272], [10.493, 7.486, 17.819], [0.23, 4.25, 23.275], [5.609, 4.113, 17.938], [0.228, 7.748, 23.278], [2.534, 7.827, 18.596], [1.377, 5.996, 23.698], [8.685, 9.532, 19.909], [1.377, 2.503, 23.691], [6.127, 0.718, 17.77], [3.065, 2.469, 20.055], [6.939, 2.564, 18.231], [2.813, 6.001, 22.166], [8.062, 9.501, 22.176], [4.18, 2.502, 23.636], [9.611, 4.316, 19.579], [6.621, 2.5, 23.695], [6.298, 9.538, 15.641], [2.738, 6.471, 16.502], [8.065, 2.5, 22.174], [9.321, 7.54, 19.561], [2.812, 2.502, 22.161], [5.576, 2.414, 19.745], [8.198, 2.529, 20.001], [9.475, 7.748, 21.693], [0.255, 6.033, 19.787], [1.749, 5.907, 18.256], [6.789, 9.202, 17.487], [4.222, 7.749, 21.684], [8.8, 1.555, 17.706], [5.193, 7.441, 17.302], [5.922, 8.466, 14.07], [9.365, 3.42, 16.003], [2.432, 3.07, 15.007], [5.825, 0.899, 15.714], [5.43, 9.812, 12.738], [6.546, 4.288, 13.806], [0.376, 4.28, 17.935], [10.11, 0.51, 16.498], [6.88, 1.368, 11.77], [3.484, 9.146, 16.41], [7.849, 7.374, 11.681], [7.028, 5.825, 15.911], [3.346, 5.978, 12.726], [2.868, 10.151, 12.83], [4.309, 7.483, 14.586], [0.65, 0.348, 18.577]]}, "structure_after_r2SCAN": {"cell_angstrom": [10.5, 10.5, 29.0], "elements": "O O O O Si Si O Si Si Si Si O O Si O O O O Si O O O Si O O O Si Si O Si Si Si Si O O O O Si O O O Si O Si O O O O Si O O O O O O Si Si O Si O O O O O Si O O O O Si O O Hf O O O O O O O O O O O O O O Hf O Hf O Hf O O Hf O O O O O Hf Hf O Hf O O O O O Hf O Hf Hf Hf O Hf O Hf O Hf O O O O O O Hf Hf Hf O Hf O O O Hf Hf Hf O O O O Hf Hf O O O Mg La La Mg O O O Mg O O Mg O La La O O", "tags": "111001101011111101001001001001000101011101111011100000110100111010100101112111121122211222112212121121212222222112221212121211122212112121121112111111111111111111", "positions_angstrom": [[1.899, 4.363, 11.348], [0.185, 6.137, 12.863], [1.694, 8.134, 12.348], [1.158, 9.436, 7.378], [10.282, 9.322, 8.184], [9.849, 5.802, 14.178], [6.161, 2.56, 15.663], [3.871, 9.848, 6.692], [9.958, 1.224, 13.247], [7.702, 5.45, 6.644], [4.021, 0.144, 9.554], [4.518, 6.789, 11.137], [0.925, 6.564, 10.411], [9.497, 8.151, 16.218], [7.571, 9.387, 11.493], [0.106, 4.679, 15.047], [6.388, 6.367, 6.444], [10.106, 10.339, 12.39], [8.786, 3.986, 9.037], [4.925, 8.612, 6.522], [10.263, 4.394, 9.546], [4.45, 1.598, 9.014], [5.206, 7.167, 7.205], [0.213, 9.22, 16.055], [5.641, 7.363, 8.77], [8.546, 9.056, 5.604], [5.084, 3.253, 14.551], [4.771, 2.083, 7.5], [7.656, 3.997, 5.909], [1.205, 4.977, 10.029], [1.164, 9.407, 5.766], [3.706, 4.853, 8.1], [9.131, 0.048, 6.007], [4.843, 4.923, 9.278], [3.899, 6.18, 7.165], [7.962, 3.331, 10.284], [9.299, 10.493, 7.637], [6.839, 5.469, 14.061], [8.802, 0.75, 10.397], [4.198, 1.879, 14.255], [9.624, 7.906, 7.724], [9.26, 9.773, 11.047], [3.899, 4.335, 14.776], [8.13, 2.0, 11.156], [5.4, 10.044, 10.192], [0.422, 7.996, 5.358], [2.917, 0.251, 10.717], [6.963, 6.014, 10.639], [5.55, 6.248, 9.969], [3.931, 3.467, 7.269], [6.352, 2.299, 7.368], [4.395, 0.877, 6.457], [0.125, 0.099, 5.301], [2.744, 9.601, 5.507], [9.411, 7.167, 14.946], [6.198, 10.344, 11.556], [9.46, 7.758, 6.088], [9.496, 8.057, 11.625], [7.792, 2.586, 6.715], [8.871, 6.288, 5.868], [6.664, 6.89, 13.355], [9.153, 2.363, 12.4], [9.052, 1.104, 14.592], [8.246, 1.367, 5.725], [3.329, 7.374, 15.942], [8.867, 2.793, 7.926], [1.02, 1.588, 13.559], [2.251, 5.004, 8.799], [7.91, 5.144, 8.249], [0.439, 7.334, 11.733], [3.472, 9.816, 8.28], [10.309, 9.402, 9.8], [0.969, 2.235, 18.236], [-0.465, 2.334, 19.645], [0.664, 9.272, 23.413], [8.25, 9.144, 16.553], [2.568, 0.75, 17.736], [2.22, 3.855, 17.727], [4.792, 5.797, 19.298], [5.906, 5.773, 23.415], [2.437, 9.471, 19.724], [0.371, 1.922, 16.346], [0.978, 7.521, 21.596], [8.722, 9.276, 23.363], [8.718, 5.781, 23.37], [7.101, 7.313, 17.955], [7.545, 4.084, 17.751], [4.759, 0.524, 22.984], [3.509, 4.031, 21.403], [7.351, 5.777, 21.894], [4.89, 9.08, 19.048], [3.64, 7.474, 19.292], [3.509, 0.524, 21.398], [6.234, 4.026, 21.6], [6.062, 5.604, 17.614], [6.233, 0.525, 21.599], [2.303, 5.594, 19.678], [3.465, 5.784, 23.361], [7.54, 5.694, 19.786], [8.426, 5.032, 13.875], [4.763, 4.025, 22.987], [3.879, 0.453, 19.258], [6.233, 7.526, 21.602], [3.656, 3.957, 19.243], [0.982, 0.524, 21.596], [8.761, 0.525, 21.409], [8.72, 2.275, 23.364], [5.908, 9.276, 23.416], [0.979, 4.028, 21.59], [2.097, 9.273, 21.88], [3.466, 9.276, 23.353], [8.807, 0.689, 19.295], [1.566, 9.458, 17.624], [-0.484, 0.523, 22.99], [8.76, 4.028, 21.41], [4.758, 7.525, 22.988], [9.841, 7.228, 17.525], [-0.483, 4.024, 22.991], [4.938, 3.891, 17.626], [-0.486, 7.522, 22.994], [1.849, 7.603, 18.362], [0.663, 5.77, 23.414], [7.944, 9.311, 19.606], [0.663, 2.277, 23.407], [5.456, 0.532, 17.528], [2.368, 2.276, 19.797], [6.27, 2.353, 17.96], [2.099, 5.775, 21.882], [7.349, 9.275, 21.892], [3.466, 2.276, 23.352], [8.928, 4.097, 19.321], [5.907, 2.275, 23.411], [5.74, 9.304, 15.505], [2.174, 6.259, 16.264], [7.351, 2.275, 21.89], [8.65, 7.31, 19.274], [2.098, 2.277, 21.878], [4.876, 2.222, 19.476], [7.483, 2.292, 19.739], [8.761, 7.522, 21.41], [-0.429, 5.823, 19.526], [1.069, 5.698, 17.963], [6.213, 9.037, 17.332], [3.508, 7.524, 21.4], [8.137, 1.347, 17.451], [4.578, 7.205, 17.102], [5.462, 8.3, 13.889], [8.757, 3.224, 15.733], [1.965, 3.147, 15.058], [5.378, 0.678, 15.293], [5.244, 9.911, 12.808], [6.059, 4.118, 13.52], [-0.278, 4.038, 17.745], [9.517, 0.32, 16.302], [6.708, 1.394, 11.741], [2.89, 8.926, 16.234], [7.64, 7.376, 11.678], [6.572, 5.546, 15.66], [3.166, 5.883, 12.505], [2.516, 10.259, 12.719], [3.864, 7.314, 14.423], [-0.032, 0.123, 18.337]]}, "run_times": ["melt and quench of 2 cells with the learned potential PET-MAD, 64 runs (162 atoms): 2,331 to 4,431 s each on 4 vCPUs (AMD EPYC, Intel Xeon).", "r²SCAN relaxation, 128 runs (162 atoms): 132 to 919 s each on 16 vCPUs (AMD EPYC, Intel Xeon).", "HSE06 single point, 4 runs (162 atoms): 407 to 680 s each on 16 vCPUs (AMD EPYC, Intel Xeon)."]}